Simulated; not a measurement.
{"formula": "La14ZnIn", "space_group": "P4/mmm", "property": "orbital make-up of the electronic states", "method": {"name": "r²SCAN, with Löwdin's projections of the states", "program": "our DFT code", "known_error": "In our tests on 61 crystals, our DFT code and VASP agreed within 0.05 eV on a centre and 1 point on a share nine times in ten, but another choice of orbitals often changes a share by 10 to 60% of itself, and typically moves a centre by 0.1 eV, or by 0.3 for an early metal's d and 0.7 for a metal's p."}, "notes": ["Our DFT code projects the states on free atoms' orbitals, made orthogonal by Löwdin's method, and our own script averages over energy, so counts and shares are approximate.", "A shell's centre is the mean energy of the middle 80% of its filled states, over all its element's atoms, and its marks are the means around their 10% and 90% points. Its count includes its share of the bonds, so a formally empty shell has one too.", "In our tests against measurement (in arXiv:1505.05245 and arXiv:2007.11150), r²SCAN put the d states of Zn and Cd 1.6 to 3.2 eV too high.", "Energies are from the Fermi level, and states are counted down to −12 eV, or −17 for La 5d, Zn 3d, In 5s and In 5p. A shell may have gaps between its marks, so its centre is a mean and needn't be a level. Weight in a distant band can pull a mark far out, and the centre too.", "Densities of states are of both spins, and are converged to about 5%, except beside narrow peaks and in dips. Those at the Fermi level are averaged over about 0.1 eV, so beside a steep edge they take in its tail.", "The rest of the states lies in shells that aren't named, such as most elements' outer s, or in no orbital, as between the atoms. Most metals' empty p shells aren't projected on, so their neighbours' counts and shares take in part of that weight.", "The d shell of La is wide enough to take in part of the neighbours' states, so its weight in the filled states and at the Fermi level can be too high.", "The f shell of La is empty in the free atom, so its count is mixed in from other states, and its weight in the filled states and at the Fermi level depends much on the projection.", "These states are calculated without spin–orbit coupling, which would split In 5p."], "caution": "The crystal's structure or ground state is in some doubt; see the notes after the results.", "values": {"filled_shells": {"La 5d": {"electrons_per_atom": 2.3, "centre_eV": -0.92, "lower_mark_eV": -2.1, "upper_mark_eV": -0.2}, "La 4f": {"electrons_per_atom": 0.1, "centre_eV": -0.61, "lower_mark_eV": -1.4, "upper_mark_eV": -0.1}, "Zn 3d": {"electrons_per_atom": 10.0, "centre_eV": -6.66, "lower_mark_eV": -6.7, "upper_mark_eV": -6.6}, "In 5s": {"electrons_per_atom": 1.2, "centre_eV": -5.19, "lower_mark_eV": -5.4, "upper_mark_eV": -4.2}, "In 5p": {"electrons_per_atom": 2.1, "centre_eV": -1.24, "lower_mark_eV": -2.0, "upper_mark_eV": -0.3}}, "states_at_the_fermi_level_per_eV_per_atom": 1.01, "mean_states_per_eV_per_atom_in_ranges_from_the_fermi_level": {"−1.5 to 0 eV": 1.44, "−0.3 to 0 eV": 1.26, "0 to 0.3 eV": 1.08, "0 to 1.5 eV": 1.51}, "shares_at_the_fermi_level_percent": {"La 5d": 76, "La 4f": 9, "In 5p": 4, "the rest": 11}, "states_at_the_fermi_level_per_eV_per_atom_of_its_element": {"La 5d": 0.88, "La 4f": 0.099, "Zn 3d": 0.009, "In 5s": 0.014, "In 5p": 0.57}}, "structure": {"cell": {"a": 7.323, "c": 10.323}, "sites": [["La", "1a", 0, 0, 0], ["La", "1c", 0.5, 0.5, 0], ["La", "2e", 0, 0.5, 0.5], ["La", "2f", 0, 0.5, 0], ["La", "8r", 0.2463, 0.2463, 0.2598], ["Zn", "1b", 0, 0, 0.5], ["In", "1d", 0.5, 0.5, 0.5]], "relaxed_in": "r²SCAN", "starting_structure": "a calculated one from the Alexandria database"}, "ground_state": {"method": "r²SCAN", "program": "our DFT code", "energy_above_hull_meV_per_atom": 46, "magnetic_order": "antiferromagnetic"}, "notes_on_the_results": {"notes": ["Within 1.5 eV of the Fermi level the density of states, per eV and atom and averaged over about 0.1 eV, is highest (1.97) at +1.20 eV. Within 1.5 eV of the Fermi level it is lowest (0.99) at +0.40 eV.", "The remaining notes are on the crystal's structure and ground state.", "Only some starts reach its moments, and DFT often gives such a metal moments that the real one lacks, so this one's may not be real.", "Against the structure on which the magnetic orders were first compared, the lowest one's relaxation strains the crystal by up to 2.2%."]}, "run_times": {"this_property": ["Our DFT code, r²SCAN single point with density of states (32 atoms, 75 k-points, 324-point k-mesh for the density of states, spin-polarised): 36 min on 16 vCPUs (Intel Xeon).", "Our DFT code, r²SCAN single point with density of states (32 atoms, 75 k-points, 324-point k-mesh for the density of states, spin-polarised): 25 min on 32 vCPUs (Intel Xeon).", "Together these used 23 vCPU-hours."]}}